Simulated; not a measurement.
{"formula": "Ag2HgSnTe3S", "space_group": "Cm", "property": "point defect", "of": {"defect": "Hg vacancy"}, "method": {"name": "HSE06 supercell at one k-point, with the atoms held where r²SCAN+rVV10 left them after a search in PBEsol, and corrected for its size", "program": "VASP 6.6.1, with our DFT code for the band gap and the permittivities, our DFT code for the step to the valence-band top, and pydefect 0.10.1 for the correction", "known_error": "This sort of defect wasn't checked systematically, but donors' levels deeper than 0.1 eV were 0.3 eV from measured ones on average, and anion vacancies' 0.5 eV. Any check of this hybrid's levels against measurement, here or in the notes, used r²SCAN's step from the supercell's highest filled level to the valence-band top. None was repeated with the hybrid's own step, which is used here. That step is calculated in our DFT code, and is taken to be the same in VASP. At its one k-point the perfect supercell has relaxed to a structure that differs by 0.08 Å (root mean square) from the crystal's own cell. The band edges are that cell's, and the supercell's may differ, so the levels' places in the gap are less sure."}, "notes": ["Only the nearest neighbours are listed, so longer bonds may be left out.", "The remaining notes are on the crystal's structure and ground state.", "The ground state's two gaps alone don't show whether spin–orbit coupling has inverted the bands.", "r²SCAN+rVV10 puts Cu's and Ag's filled d levels too high, so such a compound's gap is typically 0.6 to 1.1 eV too narrow, and can close."], "caution": "Some of these results are doubtful; see the notes after them.", "values": {"host_band_gap_eV": 0.55, "stable_charges": [0, -2], "further_charges_may_be_stable": true, "transition_levels": [{"charges": "0/-2", "above_valence_band_eV": null, "below_conduction_band_eV": null}]}, "structure": {"cell": {"a": 8.739, "b": 8.94, "c": 7.628, "beta": 124.69}, "sites": [["Ag", "4b", 0, 0.219, 0], ["Hg", "2a", 0.5279, 0, 0.4713], ["Sn", "2a", 0.0243, 0, 0.4622], ["Te", "2a", 0.6351, 0, 0.1879], ["Te", "4b", 0.1214, 0.2446, 0.7298], ["S", "2a", 0.1451, 0, 0.2423]], "relaxed_in": "r²SCAN+rVV10", "starting_structure": "a calculated one from the Open Quantum Materials Database"}, "ground_state": {"method": "r²SCAN+rVV10", "program": "our DFT code", "energy_above_hull_meV_per_atom": 46, "magnetic_order": "none"}, "notes_on_the_results": {"notes": ["Charges from +2 to −2 were calculated, in a supercell of 48 atoms whose images lie 11.8 Å apart. There, at one mean-value k-point, away from Γ, VASP relaxed 22 defect structures with PBEsol, and then, with r²SCAN+rVV10, the best at each charge that the defect held. A relaxation stops, often at its first step in the second functional, once it is predicted to gain under 4 meV more in the first or 8 meV in the second, and that gain is counted. One that runs out of steps may have up to 50 meV left. The size correction (after Kumagai and Oba) uses a static permittivity of 12.9 to 16.4 by axis, from our DFT code's perturbation theory with r²SCAN. That functional gives this crystal a direct gap of only 0.28 eV, so the permittivity is a rough one, from a coarse k-mesh that avoids the points of high symmetry.", "VASP then ran HSE06 on three of the defect's structures and on the perfect cell, with the atoms held. Those are the states that were stable in r²SCAN or might become so, and the hybrid hasn't tested any other charge. The valence-band top is the perfect cell's highest level, moved by HSE06's own step from its k-point to the true top, and the gap of 0.6 eV is HSE06's by our DFT code. These values leave out spin–orbit coupling, which narrows the ground state's gap by 0.10 eV. The step from the perfect cell's highest filled level to the valence-band top is 0.23 eV, by two HSE06 runs in our DFT code on r²SCAN+rVV10's structures: the perfect supercell at its one k-point, and the crystal's own cell on a k-mesh. Having only one k-point shifts that level, usually downwards through the exact exchange, and counting the step from it cancels that error.", "A hybrid can put a charge's structures and spins in another order than r²SCAN+rVV10 does, and tends to favour bonds between anions. So any other one that r²SCAN+rVV10 had relaxed was to be repeated too, if by r²SCAN+rVV10's differences of energy it would come within 0.2 eV of being stable in HSE06, or within 0.8 eV where it has more such bonds than r²SCAN+rVV10's choice. That added one run, at a charge of 0, but that changes none of the stable states.", "As the Fermi level rises through the gap, the defect's charge goes from 0 to −2. No positive state was found to be stable in the gap.", "At a charge of −2, its nearest S (at first 2.75 Å away) moves about 0.05 Å inwards, and its 3 nearest Te (at first 2.81 Å away) move about 0.35 Å inwards. At a charge of 0, one Te atom nearby moves 1.3 Å towards the site, and then has 1 Te at 2.77 Å, 1 Ag at 2.78 Å and 1 Sn at 2.92 Å, while one other Te atom moves 0.8 Å towards the site.", "At a charge of 0 or above, the vacancy's holes can bond the anions around it in many ways. So further starting structures brought those anions together, or moved one towards the empty site. The most promising new structures, if any, were also relaxed in r²SCAN+rVV10, and count where it finds them clearly lower. A still lower one isn't ruled out. That near the conduction-band bottom, and at so high a charge, (0/−2) may not lie in the gap at all, given the error of the correction for the cell's size.", "Separate calculations, on this crystal or similar ones, suggest that, at a charge of −2, the vacancy may have a lower structure than this search found, in which an atom of another element has left its own site for the empty one. So the values that this is estimated to change most aren't given, and others may be off by some tenths of an eV. The other values and notes are for the structures that were found, which may persist behind a barrier that wasn't calculated."]}, "run_times": {"this_property": ["Our DFT code, r²SCAN single point, 2 runs (8 atoms): 10 s (36 k-points) and 34 s (144 k-points) on 4 vCPUs (Intel Xeon).", "Our DFT code, r²SCAN single point with band energies (8 atoms, 100 k-points, bands at 147 k-points): 38 s on 16 vCPUs (Intel Xeon).", "Our DFT code, r²SCAN single point with band energies, 3 runs (8 atoms, 100 k-points): from 17 s (bands at 15 k-points) to 20 s (bands at 20 k-points) on 4 vCPUs, summing to 56 s.", "Our DFT code, HSE06 single point with band energies, 2 runs (8 atoms, 75 k-points): 3.3 min (bands at 5 k-points) and 3.8 min (bands at 4 k-points) on 16 vCPUs (AMD EPYC).", "Our DFT code, HSE06 single point (8 atoms, 75 k-points): 2.4 min on 16 vCPUs (AMD EPYC).", "Our DFT code, r²SCAN single point with band energies (8 atoms, 75 k-points, bands at 4 k-points): 21 s on 4 vCPUs (AMD EPYC).", "Our DFT code, r²SCAN DFPT permittivity and Born charges with their ground state (8 atoms, 32 k-points): 2.2 min on 16 vCPUs (AMD EPYC).", "Our DFT code, r²SCAN DFPT Γ-point phonons with their ground state (8 atoms, 32 k-points): 12 min on 16 vCPUs (AMD EPYC).", "pydefect, finite-size charge corrections, 17 runs: 2 s each on 4 vCPUs, summing to 34 s.", "Our DFT code, HSE06 single point of the perfect supercell for the step to the valence-band top (48 atoms, 1 k-point): 18 s on 16 vCPUs (Intel Xeon).", "Our DFT code, HSE06 single point with band edges for the step to the valence-band top (8 atoms, 100 k-points): 20 s on 16 vCPUs (Intel Xeon).", "Its runs, timed or not, include those on the perfect crystal, and the semilocal search for the defect's structures."]}}